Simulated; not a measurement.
{"formula": "Hf2IrIn", "space_group": "P4/mmm", "property": "Bader charges", "method": {"name": "r²SCAN, with Bader's analysis of the density", "program": "our DFT code", "known_error": "In our tests on over 100 crystals, our DFT code's and VASP's mean charges of an element differed by 0.01 e in the median, and by about 0.3 e at most, in perchlorates, where our DFT code's match a calculation with all the electrons."}, "notes": ["A Bader charge is not an oxidation state: in a salt it's usually smaller, and in an alloy it also counts how the atoms share the space.", "Our own script averages the atoms' charges, and gives any maximum of the density on a bond between two like atoms of a non-metal or metalloid to those atoms.", "Electrons between the atoms, as in an electride, count as an atom's unless the density has a maximum there.", "The values leave out spin–orbit coupling."], "caution": "The crystal's structure or ground state is in some doubt; see the notes after the results.", "values": {"mean_charges_e": {"Hf": 1.32, "Ir": -1.81, "In": -0.82}, "mean_basin_volumes_Å3": {"Hf": 15.1, "Ir": 22.4, "In": 24.8}}, "structure": {"cell": {"a": 3.047, "c": 8.336}, "sites": [["Hf", "2g", 0, 0, 0.2181], ["Ir", "1c", 0.5, 0.5, 0], ["In", "1d", 0.5, 0.5, 0.5]], "relaxed_in": "r²SCAN", "starting_structure": "a calculated one from the Alexandria database"}, "ground_state": {"method": "r²SCAN", "program": "our DFT code", "energy_above_hull_meV_per_atom": 99, "magnetic_order": "antiferromagnetic"}, "notes_on_the_results": {"notes": ["The remaining notes are on the crystal's structure and ground state.", "Only some starts reach its moments, and DFT often gives such a metal moments that the real one lacks, so this one's may not be real."]}, "run_times": {"this_property": ["Our DFT code, r²SCAN single point with Bader charges (8 atoms, 1,352 k-points, spin-polarised): 1.7 min on 16 vCPUs (AMD EPYC)."]}}